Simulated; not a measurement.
{"formula": "NdBi2O4Br", "space_group": "P4/mmm", "property": "phonon spectrum", "method": {"name": "harmonic phonons by finite displacements in r²SCAN", "program": "Our DFT code for the forces and phonopy 4.13 for the interpolation, with our own scripts for the force constants and sums", "known_error": "In our tests of r²SCAN on insulators without moments, the highest optical frequency at Γ, without any longitudinal shift, was typically 1.3% from the measured one (91 crystals) and the entropy at 298 K 1.2% (62), with nine in ten within about 6 and 4%, but one soft polar mode was 30% too low."}, "notes": ["The force constants are from frozen waves at 7 distinct wavevectors, on a superlattice that is at least 11 Å across.", "The LO–TO splitting is from Born charges and ε∞ found by perturbation theory in our DFT code with r²SCAN.", "The sums over the modes are given whether or not the crystal survives to each temperature, and leave out anharmonicity and thermal expansion.", "The sums also lack the part of the 4f electrons that are held in the core.", "An instability between the calculated wavevectors could be missed, as could a weak one to a uniform strain.", "The Debye temperature is that of a Debye spectrum with the same mean frequency, and can lie far from the usual one, which rests on the sound waves.", "The dispersion's lines are in the reciprocal axes of the conventional cell, and run from Γ up to the wave that doubles the primitive cell. A point with * is interpolated, which is least sure for the lowest branches, and can make a real mode imaginary. At ζ = 0 the longitudinal modes have their shift for that direction.", "The vibrations are calculated without spin–orbit coupling, which can shift them with such heavy atoms.", "Our tests of these vibrations against measurement had no crystal with a partly filled 4f shell in the core.", "The remaining notes are on the crystal's structure and ground state.", "Nd is calculated as trivalent, with its 4f electrons held in the core, so their moment and levels are left out. Its PAW file is pslibrary's, regenerated with an added f projector that was set by agreement with VASP.", "The gap in r²SCAN is typically 20 to 30% too narrow, by our tests.", "With spin–orbit coupling a gap in r²SCAN is usually too narrow, so it needn't be nearer the real one than the gap without.", "The ground state's values with spin–orbit coupling are our DFT code's without it, plus the changes that VASP finds in r²SCAN, since our DFT code can't add it with our PAW files that hold 4f electrons in the core."], "caution": "The crystal's structure or ground state is in some doubt; see the notes after the results.", "structure": {"cell": {"a": 3.945, "c": 9.344}, "sites": [["Nd", "1a", 0, 0, 0], ["Bi", "2h", 0.5, 0.5, 0.272], ["O", "4i", 0, 0.5, 0.1571], ["Br", "1b", 0, 0, 0.5]], "relaxed_in": "r²SCAN", "starting_structure": "a measured one from the Crystallography Open Database"}, "values": {"has_imaginary_modes": false, "highest_frequency_cm-1": 554, "optical_frequencies_at_gamma_cm-1": [56, 56, 61, 61, 79, 108, 108, 118, 200, 264, 264, 269, 269, 309, 407, 411, 434, 434, 448, 448, 524], "frequencies_at_zone_boundary_cm-1": {"Z": [20, 20, 41, 52, 52, 62, 62, 88, 107, 107, 129, 201, 265, 265, 267, 267, 309, 406, 434, 434, 448, 448, 522, 524], "X": [64, 65, 67, 69, 79, 85, 92, 101, 107, 144, 174, 184, 248, 355, 371, 374, 384, 386, 386, 408, 414, 470, 485, 490], "R": [64, 64, 67, 76, 81, 86, 86, 106, 107, 132, 179, 184, 248, 356, 371, 376, 383, 384, 386, 407, 416, 466, 489, 489], "M": [79, 92, 92, 100, 100, 112, 120, 125, 136, 136, 193, 193, 204, 224, 235, 294, 294, 297, 345, 345, 454, 528, 530, 554], "A": [80, 92, 92, 101, 101, 118, 119, 120, 134, 134, 193, 193, 204, 224, 235, 294, 294, 297, 345, 345, 456, 528, 535, 547]}, "dispersion_cm-1": {"(ζ, 0, 0)": {"ζ = 0": [0, 0, 0, 56, 56, 61, 79, 79, 108, 113, 118, 200, 264, 269, 269, 309, 407, 411, 411, 434, 448, 448, 510, 524], "ζ = 1/8*": [16, 29, 46, 59, 62, 69, 78, 83, 108, 110, 131, 192, 274, 277, 277, 314, 399, 409, 412, 432, 446, 452, 509, 519], "ζ = 1/4*": [40, 51, 63, 64, 75, 77, 88, 90, 107, 117, 155, 181, 269, 301, 302, 338, 390, 404, 410, 423, 437, 460, 502, 508], "ζ = 3/8*": [61, 62, 64, 66, 76, 87, 90, 100, 107, 135, 175, 176, 254, 334, 339, 360, 387, 395, 406, 411, 421, 468, 492, 495], "ζ = 1/2": [64, 65, 67, 69, 79, 85, 92, 101, 107, 144, 174, 184, 248, 355, 371, 374, 384, 386, 386, 408, 414, 470, 485, 490]}, "(ζ, ζ, 0)": {"ζ = 0": [0, 0, 0, 56, 56, 61, 79, 79, 108, 113, 118, 200, 264, 269, 269, 309, 407, 411, 411, 434, 448, 448, 510, 524], "ζ = 1/8*": [25, 33, 61, 67, 70, 72, 77, 89, 104, 123, 132, 188, 249, 255, 308, 315, 397, 411, 419, 426, 436, 462, 510, 519], "ζ = 1/4*": [62, 65, 75, 79, 80, 88, 97, 100, 112, 156, 160, 171, 219, 241, 292, 329, 365, 392, 400, 412, 428, 498, 510, 528], "ζ = 3/8*": [78, 88, 88, 90, 97, 100, 103, 118, 124, 153, 184, 185, 206, 239, 256, 307, 316, 324, 366, 371, 447, 522, 524, 545], "ζ = 1/2": [79, 92, 92, 100, 100, 112, 120, 125, 136, 136, 193, 193, 204, 224, 235, 294, 294, 297, 345, 345, 454, 528, 530, 554]}, "(0, 0, ζ)": {"ζ = 0": [0, 0, 0, 56, 56, 61, 61, 108, 108, 111, 118, 201, 264, 264, 269, 269, 309, 407, 434, 434, 448, 448, 522, 524], "ζ = 1/8*": [7, 7, 14, 56, 56, 61, 61, 106, 107, 107, 121, 201, 264, 264, 268, 268, 309, 407, 434, 434, 448, 448, 522, 524], "ζ = 1/4*": [14, 14, 27, 54, 54, 62, 62, 98, 107, 107, 125, 201, 264, 264, 268, 268, 309, 407, 434, 434, 448, 448, 522, 524], "ζ = 3/8*": [19, 19, 37, 52, 52, 62, 62, 91, 107, 107, 128, 201, 265, 265, 268, 268, 309, 406, 434, 434, 448, 448, 522, 524], "ζ = 1/2": [20, 20, 41, 52, 52, 62, 62, 88, 107, 107, 129, 201, 265, 265, 267, 267, 309, 406, 434, 434, 448, 448, 522, 524]}}, "density_of_states": {"bin_width_cm-1": 40, "percent_of_modes": [1, 16, 20, 5, 8, 2, 6, 6, 6, 8, 9, 3, 8, 3]}, "mean_frequency_cm-1": 244, "mean_frequency_by_element_cm-1": {"Nd": 141, "Bi": 110, "O": 379, "Br": 79}, "debye_temperature_of_the_mean_frequency_K": 469, "widest_gap_cm-1": 0, "zero_point_energy_meV_per_atom": 45.4, "vibrational_free_energy_meV_per_atom": {"50 K": 45, "100 K": 41, "200 K": 25, "298 K": -1, "600 K": -120, "1000 K": -335}, "vibrational_entropy_J_per_K_mol_atoms": {"50 K": 3.8, "100 K": 10.3, "200 K": 21.1, "298 K": 29.1, "600 K": 45.2, "1000 K": 57.6}, "isochoric_heat_capacity_J_per_K_mol_atoms": {"50 K": 6.7, "100 K": 12.3, "200 K": 18.7, "298 K": 21.6, "600 K": 24.0, "1000 K": 24.6}, "isochoric_specific_heat_at_298_K_J_per_g_K": 0.244, "mean_on_site_force_constant_N_per_m": {"Nd": 201, "Bi": 198, "O": 145, "Br": 32}, "rms_displacement_along_one_axis_at_298_K_Å": {"Nd": 0.078, "Bi": 0.079, "O": 0.087, "Br": 0.128}, "rms_displacement_along_one_axis_at_0_K_Å": {"Nd": 0.032, "Bi": 0.03, "O": 0.056, "Br": 0.053}, "rms_displacement_by_axis_at_298_K_Å": {"Nd": {"c": 0.092, "perpendicular to c": 0.07}, "Bi": {"c": 0.08, "perpendicular to c": 0.078}, "O": {"c": 0.098, "perpendicular to c": 0.081}, "Br": {"c": 0.132, "perpendicular to c": 0.127}}}, "ground_state": {"method": "r²SCAN", "program": "our DFT code", "energy_above_hull_meV_per_atom": 0, "magnetic_order_without_4f_moments": "none"}, "notes_on_the_results": {"notes": ["The optical frequencies at Γ are without the shift of the longitudinal modes, which takes none above the highest.", "The zone's boundary is listed only where a wave doubles the cell. The softest mode there has 71% of its kinetic energy on Bi and 21% on Nd, and moves the atoms mostly perpendicular to c.", "The spectrum has no gap wider than 6 cm⁻¹.", "The remaining notes are on the crystal's structure and ground state.", "The ground state's band edges weren't searched for again with spin–orbit coupling, so its gap with that may be too wide."]}, "run_times": {"this_property": ["Our DFT code, r²SCAN single point, 9 runs (8 atoms, 144 k-points): 12 to 32 s each on 4 vCPUs (AMD EPYC), summing to 3.9 min.", "Our DFT code, r²SCAN single point, 24 runs: from 13 s (16 atoms, 72 k-points) to 40 s (32 atoms, 36 k-points) on 16 vCPUs (AMD EPYC), summing to 8.3 min.", "Our DFT code, r²SCAN DFPT permittivity and Born charges with their ground state (8 atoms, 100 k-points, 400-point k-mesh for the field's response in a reduced basis, 1,176-point k-mesh for the sum of the electric susceptibility): 2.1 min on 4 vCPUs (AMD EPYC).", "phonopy, phonon spectrum and thermal properties from given force constants (8 atoms): 2 s on 4 vCPUs (AMD EPYC).", "phonopy, phonon density of states from given force constants (8 atoms): 2 s on 4 vCPUs (AMD EPYC).", "phonopy, phonon dispersion from given force constants (8 atoms): 2 s on 4 vCPUs (AMD EPYC).", "Together these used 2.6 vCPU-hours."]}}